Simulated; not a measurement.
{"formula": "MgIn2GeN4", "space_group": "I-42m", "property": "second-order optical susceptibility", "method": {"name": "r²SCAN perturbation theory to third order, for the electrons at low frequency with the ions held", "program": "The DFT code for the response for the crystal's structure, with our own scripts for the figures over directions", "known_error": "In our tests on CdTe, ZnGeP₂, GaAs and ZnO, whose gaps in r²SCAN are under 1.5 eV, the largest entries were 1.2, 1.2, 1.35 and 3.2 times those measured with infrared light (ZnO's by Zu et al., arXiv:2304.14532), and a smaller entry was far rougher."}, "notes": ["The response has local fields but no excitons, and keeps r²SCAN's own gap, which is about 1.3 eV on its k-mesh, though a mesh can miss the band edges.", "d is half of χ⁽²⁾, in Voigt's notation with x, y and z along a, b and c. Symmetry, and Kleinman's at low frequency, gives the entries that aren't listed, and all change sign in the inverted crystal.", "A powder's d is Kurtz and Perry's root mean square over orientations, which ignores phase matching. The largest d is a size, without its sign.", "Miller's ratio is the powder's d over the cube of the mean linear susceptibility.", "A direction in square brackets is a lattice vector's.", "The remaining notes are on the crystal's structure and ground state.", "The gap in r²SCAN is typically 20 to 30% too narrow, by our tests."], "structure": {"cell": {"a": 4.838, "c": 9.295}, "sites": [["Mg", "2a", 0, 0, 0], ["In", "4d", 0, 0.5, 0.25], ["Ge", "2b", 0, 0, 0.5], ["N", "8i", 0.2295, 0.2295, 0.3891]], "relaxed_in": "r²SCAN", "starting_structure": "a calculated one from the Alexandria database"}, "values": {"powder_d_pm_per_V": 0.69, "largest_d_with_pump_and_harmonic_polarised_alike_pm_per_V": 0.95, "light_polarised_for_that_d": "along [221]", "d_pm_per_V": {"d14": -0.82}, "refractive_indices_for_light_polarised": {"across c": 2.452, "along c": 2.483}, "miller_ratio_pm_per_V": 0.005}, "ground_state": {"method": "r²SCAN", "program": "dft", "energy_above_hull_meV_per_atom": 40, "magnetic_order": "none"}, "notes_on_the_results": {"notes": ["The structure was relaxed with older ones."]}, "run_times": {"this_property": ["r²SCAN DFPT Raman tensors and χ⁽²⁾ with their ground state (8 atoms, 5×5×5 k-mesh, further k-points of its own for the field's response): 4.7 min on 16 vCPUs (Intel Xeon)."]}}